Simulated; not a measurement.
{"formula": "Cs2S", "space_group": "P6_3/mmc", "property": "phonon spectrum", "method": {"name": "harmonic phonons by finite displacements in r²SCAN+rVV10", "program": "Our DFT code for the forces and phonopy 4.13 for the interpolation, with our own scripts for the force constants and sums", "known_error": "In our tests of r²SCAN, 11 of 136 crystals with a measured structure had an imaginary mode, and in 7 crystals whose lowest mode was at 20i to 73i cm⁻¹, VASP's lay within 9 cm⁻¹ of it."}, "notes": ["The force constants are from frozen waves at 8 distinct wavevectors, on a superlattice that is at least 15 Å across.", "The LO–TO splitting is from Born charges and ε∞ found by perturbation theory in our DFT code with r²SCAN.", "The optical frequencies at Γ are without the shift of the longitudinal modes.", "The zone's boundary is listed only where a wave doubles the cell.", "The dispersion's lines are in the reciprocal axes of the conventional cell, and run from Γ up to the wave that doubles the primitive cell. A point with * is interpolated, which is least sure for the lowest branches, and can make a real mode imaginary. At ζ = 0 the longitudinal modes have their shift for that direction.", "A negative frequency is an imaginary one.", "The remaining notes are on the crystal's structure and ground state.", "A real form can lie above another if it is made at high pressure or temperature. DFT can also misrank two forms, as r²SCAN puts rutile above anatase, and hcp Co above bcc.", "The gap in r²SCAN+rVV10 is typically 20 to 30% too narrow, by our tests."], "caution": "Some of these results are doubtful; see the notes after them.", "structure": {"cell": {"a": 5.787, "c": 7.624}, "sites": [["Cs", "2a", 0, 0, 0], ["Cs", "2c", "1/3", "2/3", 0.25], ["S", "2d", "1/3", "2/3", 0.75]], "relaxed_in": "r²SCAN+rVV10", "starting_structure": "a calculated one from the Materials Project"}, "values": {"has_imaginary_modes": true, "most_imaginary_frequency_cm-1": -29, "most_imaginary_at": "M", "highest_frequency_cm-1": 216, "optical_frequencies_at_gamma_cm-1": [41, 41, 47, 51, 58, 63, 63, 65, 65, 88, 120, 152, 152, 159, 159], "highest_longitudinal_frequency_at_gamma_cm-1": 216, "frequencies_at_zone_boundary_cm-1": {"M": [-29, 4, 40, 42, 42, 50, 51, 67, 71, 79, 85, 87, 89, 96, 150, 151, 169, 187], "L": [11, 11, 20, 20, 56, 56, 66, 66, 70, 70, 92, 92, 96, 96, 151, 151, 178, 178], "A": [31, 31, 31, 31, 43, 43, 64, 64, 64, 64, 67, 67, 143, 143, 155, 155, 155, 155]}, "dispersion_cm-1": {"(ζ, 0, 0)": {"ζ = 0": [0, 0, 0, 41, 41, 47, 51, 58, 63, 63, 65, 78, 88, 120, 152, 159, 159, 216], "ζ = 1/8*": [9, 13, 24, 33, 41, 48, 56, 57, 61, 66, 71, 78, 87, 117, 151, 158, 159, 213], "ζ = 1/4*": [6, 13, 28, 41, 43, 48, 51, 62, 67, 68, 76, 81, 91, 108, 150, 155, 161, 205], "ζ = 3/8*": [-24, 9, 35, 42, 45, 50, 50, 66, 69, 77, 78, 85, 96, 96, 150, 153, 164, 194], "ζ = 1/2": [-29, 4, 40, 42, 42, 50, 51, 67, 71, 79, 85, 87, 89, 96, 150, 151, 169, 187]}, "(ζ, ζ, 0)": {"ζ = 0": [0, 0, 0, 41, 41, 47, 51, 58, 63, 63, 65, 78, 88, 120, 152, 159, 159, 216], "ζ = 1/6": [8, 20, 22, 41, 43, 50, 52, 63, 70, 70, 78, 81, 92, 104, 150, 155, 160, 201], "ζ = 1/4*": [-20, 16, 29, 41, 44, 45, 56, 65, 79, 80, 84, 84, 92, 96, 147, 158, 164, 186], "ζ = 1/3": [-15, -15, 39, 40, 40, 40, 62, 62, 82, 84, 84, 88, 92, 92, 146, 167, 169, 169], "ζ = 1/2": [-29, 4, 40, 42, 42, 50, 51, 67, 71, 79, 85, 87, 89, 96, 150, 151, 169, 187]}, "(0, 0, ζ)": {"ζ = 0": [0, 0, 0, 41, 41, 50, 51, 63, 63, 65, 65, 88, 120, 152, 152, 156, 159, 159], "ζ = 1/8*": [9, 9, 14, 40, 40, 51, 51, 63, 63, 65, 65, 86, 122, 152, 152, 155, 158, 158], "ζ = 1/4*": [17, 17, 26, 38, 38, 50, 55, 64, 64, 65, 65, 81, 128, 153, 153, 153, 158, 158], "ζ = 3/8*": [24, 24, 35, 35, 36, 47, 60, 64, 64, 65, 65, 74, 136, 149, 154, 154, 157, 157], "ζ = 1/2": [31, 31, 31, 31, 43, 43, 64, 64, 64, 64, 67, 67, 143, 143, 155, 155, 155, 155]}}, "density_of_states": {"bin_width_cm-1": 20, "percent_of_modes": [5, 10, 19, 19, 17, 3, 0, 11, 7, 4, 1], "percent_imaginary": 4.5}, "mean_frequency_cm-1": null, "zero_point_energy_meV_per_atom": null, "vibrational_entropy_J_per_K_mol_atoms": null, "isochoric_heat_capacity_J_per_K_mol_atoms": null}, "ground_state": {"method": "r²SCAN+rVV10", "program": "our DFT code", "energy_above_hull_meV_per_atom": 34, "magnetic_order": "none"}, "notes_on_the_results": {"notes": ["There are imaginary modes at 4 of the 8 wavevectors that were calculated. The lowest calculated mode is 29i cm⁻¹ at M. It has 99% of its kinetic energy on Cs. Cs moves furthest. So the crystal would distort at 0 K, unless zero-point motion prevents it. Heat can make such a structure stable, which harmonic phonons can't show.", "The sums over the modes don't count as values, since they need every mode to be real. With every imaginary mode, which is 4.5% of all, taken as a real one of the same size, the sums over the zone give a mean frequency of 83 cm⁻¹, a zero-point energy of 15.4 meV per atom, and at 298 K an entropy of 53.8 and a heat capacity of 24.5 J/(K·mol of atoms).", "The remaining notes are on the crystal's structure and ground state.", "The crystal lies 34 meV per atom above another structure of this formula, a measured one (COD 1525329) in space group Pnma."]}, "run_times": {"this_property": ["Our DFT code, r²SCAN+rVV10 single point, 7 runs (6 atoms, 144 k-points): 11 to 22 s each on 4 vCPUs (AMD EPYC), summing to 1.9 min.", "Our DFT code, r²SCAN+rVV10 single point, 20 runs: from 9 s (12 atoms, 72 k-points) to 50 s (36 atoms, 24 k-points) on 16 vCPUs, summing to 8.1 min.", "Our DFT code, r²SCAN DFPT permittivity and Born charges with their ground state (6 atoms, 100 k-points, further k-points of its own for the field's response): 20 s on 4 vCPUs (AMD EPYC).", "phonopy, phonon spectrum and thermal properties from given force constants (6 atoms): 1 s on 4 vCPUs (Intel Xeon).", "phonopy, phonon density of states from given force constants (6 atoms): 1 s on 4 vCPUs (Intel Xeon).", "phonopy, phonon dispersion from given force constants (6 atoms): 1 s on 4 vCPUs (Intel Xeon).", "Together these used 2.3 vCPU-hours."]}}